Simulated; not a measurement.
{"formula": "LiTi3Nb(PO4)6", "space_group": "R3", "property": "relaxed structure and formation energy", "method": {"name": "r²SCAN", "program": "dft", "known_error": "On oxides and halides in our tests, it missed measured formation enthalpies by 0.07 eV per atom and volumes by 1% on average. Its competing phases and elements may have used any of our builds. Put on one zero, their energies agreed within 0.13 meV per atom in nine of ten, but about one magnetic run in fifty ended in another state."}, "notes": ["The hull is built from a list of measured and predicted phases of these elements, in the same method. Most of those were relaxed by a learned potential and then loosely by DFT, which in a few left the potential's cell as it was.", "In our tests the cohesive energies of 22 transition metals missed by 0.4 eV per atom on average, and a compound carries its elements' errors in proportion.", "A label such as Ti1 counts that element's sites, in the structure's order.", "Our list of phases has no other structure of this formula, so none was compared.", "The relaxed crystal is itself among the listed phases, one from the Materials Project.", "In a wide-gap oxide of Ti, V, Nb, Ta, Mo or W, the gap in r²SCAN is typically 0 to 15% below the measured edge of absorption, by our tests."], "structure": {"cell": {"a": 8.542, "c": 21.739}, "sites": [["Li", "3a", 0, 0, 0.0136], ["Ti", "3a", 0, 0, 0.1407], ["Ti", "3a", 0, 0, 0.3557], ["Ti", "3a", 0, 0, 0.6347], ["Nb", "3a", 0, 0, 0.8521], ["P", "9b", 0.0079, 0.2917, 0.7414], ["P", "9b", 0.0014, 0.7189, 0.2468], ["O", "9b", 0.0071, 0.818, 0.1871], ["O", "9b", 0.0478, 0.208, 0.4032], ["O", "9b", 0.0058, 0.8197, 0.9075], ["O", "9b", 0.0466, 0.2046, 0.6871], ["O", "9b", 0.1451, 0.4792, 0.4678], ["O", "9b", 0.1747, 0.7112, 0.9685], ["O", "9b", 0.1797, 0.7212, 0.2526], ["O", "9b", 0.1624, 0.4875, 0.7461]], "relaxed_in": "r²SCAN", "before_relaxation": {"source": "a calculated one from the Materials Project", "space_group": "R3", "cell": {"a": 8.669, "c": 21.981}, "sites": [["Li", "3a", 0, 0, 0], ["Ti", "3a", 0, 0, 0.1399], ["Ti", "3a", 0, 0, 0.3549], ["Ti", "3a", 0, 0, 0.635], ["Nb", "3a", 0, 0, 0.8508], ["P", "9b", 0.0033, 0.2906, 0.7419], ["P", "9b", 0.0034, 0.7192, 0.2462], ["O", "9b", 0.0214, 0.8262, 0.1878], ["O", "9b", 0.0266, 0.1953, 0.404], ["O", "9b", 0.027, 0.832, 0.9074], ["O", "9b", 0.0277, 0.1973, 0.6871], ["O", "9b", 0.1556, 0.4692, 0.4672], ["O", "9b", 0.1643, 0.6932, 0.969], ["O", "9b", 0.1666, 0.6964, 0.2519], ["O", "9b", 0.1701, 0.4773, 0.7481]]}}, "values": {"formation_energy_eV_per_atom": -2.731, "energy_above_hull_meV_per_atom": 9, "cohesive_energy_eV_per_atom": 5.89, "band_gap_eV": 3.27, "gap_is_direct": true, "least_direct_gap_eV": 3.27, "density_g_per_cm3": 2.95, "volume_Å3_per_atom": 13.08, "magnetic_order": "none", "dimensions_of_bonding": 3, "is_polar": true, "nearest_neighbours_Å": {"P–O": 1.51, "Ti–O": 1.88, "Nb–O": 1.95, "Li–O": 2.07}, "neighbours": {"Li": "6 O (3 at 2.07 and 3 at 2.79 Å) and 1 Ti at 2.76 Å", "Ti1, Ti2 and Ti3": "6 O at 1.88 to 2.00 Å [TiO₆ octahedron, angles 81 to 94°]", "Nb": "6 O (3 at 1.95 and 3 at 1.97 Å) [NbO₆ octahedron]", "P1 and P2": "4 O at 1.51 to 1.55 Å", "O1, O2, O4, O6 and O7": "1 P at 1.51 to 1.54 Å and 1 Ti at 1.88 to 1.97 Å (P–O–Ti 148 to 155°)", "O3": "1 P at 1.55 Å, 1 Nb at 1.97 Å (P–O–Nb 146°) and 1 Li at 2.79 Å", "O5": "1 P at 1.55 Å and 1 Nb at 1.95 Å (P–O–Nb 158°)", "O8": "1 P at 1.53 Å, 1 Ti at 2.00 Å and 1 Li at 2.07 Å"}, "shortest_distances_of_other_pairs_Å": {"Li–Nb": 3.51}, "lowest_mixture_of_other_formulas": [{"formula": "LiTi2(PO4)3", "space_group": "R-3c", "share_of_atoms": 0.514, "formation_energy_eV_per_atom": -2.772, "structure_is_from": "the Materials Project"}, {"formula": "TiNb(PO4)3", "space_group": "R3c", "share_of_atoms": 0.486, "formation_energy_eV_per_atom": -2.705, "structure_is_from": "the Materials Project"}], "energy_above_that_mixture_meV_per_atom": 9}, "notes_on_the_results": {"notes": ["DFT reaches this structure both by itself and after a learned potential has taken the relaxation's first steps. No distortion of lower symmetry was looked for, except any that an order of spins or orbitals brings, so the crystal may be unstable against one.", "Through its 6 O, Li shares faces with 1 Ti and 1 Nb, and corners with 6 P. Through its 6 O, Ti1 shares a face with 1 Li, and corners with 6 P. Through their 6 O, Ti2 and Ti3 each share corners with 6 P. Through its 6 O, Nb shares a face with 1 Li, and corners with 6 P. Through its 4 O, each P shares corners with 1 Li, 3 Ti and 1 Nb.", "The formation energy is relative to bcc Li, ω-Ti (lower in r²SCAN than its usual form), bcc Nb, black P (measured enthalpies usually start from red P or else from white P, which lies higher) and O₂ molecules.", "No moments survive from a start with parallel spins.", "The band gap is direct, at a point near k = (0, 0, 1.2). The conduction bands are as low at a point near k = (0.47, −0.27, 0.53), to within 0.01 eV. Here k is in the reciprocal axes of the conventional cell."]}, "run_times": {"relaxation_and_ground_state": ["The learned potential PET-MAD, first guess at the structure, which DFT may not use (35 atoms): 21 s on 4 vCPUs (AMD EPYC).", "r²SCAN single point, 3 runs (35 atoms): from 13 s (3×3×3 k-mesh, spin-polarised) to 20 s (98 k-points) on 16 vCPUs (Intel Xeon), summing to 48 s.", "r²SCAN relaxation, 2 runs (35 atoms): 20 s (3×3×3 k-mesh, 8 steps) and 20 s (16 k-points, 7 steps) on 16 vCPUs (Intel Xeon).", "r²SCAN single point with band energies, 2 runs (35 atoms, 3×3×3 k-mesh): 20 s (bands at 26 k-points) and 26 s (bands at 44 k-points) on 16 vCPUs (Intel Xeon).", "Together these used 37 vCPU-minutes."]}}